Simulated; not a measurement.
{"formula": "TlCu2O2", "space_group": "Imma", "property": "electric field gradients and quadrupole couplings", "method": {"name": "r²SCAN+U (U = 3 eV on Cu)", "program": "dft", "known_error": "In our tests on 74 crystals, none a known magnet or with a U, 83 quadrupole couplings lay typically 10% from the measured ones, but small ones can be far off, and in four salts with nearly degenerate d orbitals Fe's Mössbauer splittings were mostly 1.6 to 3 times too large."}, "notes": ["The gradients are for atoms at rest. Vzz is the tensor's principal value of largest size. A coupling is the size of eQVzz/h, for the isotope's tabulated quadrupole moment Q (Stone, IAEA, INDC(NDS)-0833, 2021). A site's number counts its element's sites in the structure's order.", "Spin–orbit coupling is left out, which can move the gradients at and beside Tl. In our tests it moved some heavy elements' by next to nothing, and Bi's in Bi₂Se₃ by over half.", "We haven't compared a gradient at Tl with measurement, so the known error doesn't cover it.", "The gradients are those of the magnetic state, whose order, uneven filling of the orbitals or slight distortion can give a site a gradient or an asymmetry that the structure's symmetry forbids. Where it makes a site's atoms differ, the largest is given. An NQR line leaves out the hyperfine field of that order, which would split it.", "The remaining notes are on the crystal's structure and ground state.", "A non-collinear magnetic order, of which none was calculated, may be lower.", "In our tests on ten oxides and oxychlorides of divalent Cu, the gap in r²SCAN with a U missed measured ones by 0.4 eV on average, and was from 1.0 too narrow to 0.4 too wide.", "r²SCAN+U can choose the wrong magnetic order, or give one to a crystal that really has none.", "Where Cu is beyond divalent, the gap and the moments can be false: r²SCAN with a U gave both to LaCuO₃, whose films are paramagnetic metals (Wang et al., arXiv:2504.07369, 2025)."], "caution": "The crystal's structure or ground state is in some doubt; see the notes after the results.", "values": {"sites": {"Tl": {"Vzz_1e21_V_per_m2": 23.8, "asymmetry": 0.71}, "Cu1": {"Vzz_1e21_V_per_m2": -11.4, "asymmetry": 0.15, "Vzz_axis": "towards a neighbouring O", "isotope": "63Cu", "quadrupole_coupling_size_MHz": 60.4, "highest_NQR_line_MHz": 30.3}, "Cu2": {"Vzz_1e21_V_per_m2": -4.06, "asymmetry": 0.22, "Vzz_axis": "at 90° to its shortest bond (to O)", "isotope": "63Cu", "quadrupole_coupling_size_MHz": 21.6, "highest_NQR_line_MHz": 10.9}, "O": {"Vzz_1e21_V_per_m2": 2.52, "asymmetry": 0.18, "isotope": "17O", "quadrupole_coupling_size_MHz": 1.56, "highest_NQR_line_MHz": 0.464}}}, "structure": {"cell": {"a": 5.5, "b": 6.05, "c": 9.057}, "sites": [["Tl", "4e", 0, 0.25, 0.6089], ["Cu", "4a", 0, 0, 0], ["Cu", "4c", 0.25, 0.25, 0.25], ["O", "8h", 0, 0.0319, 0.2021]], "relaxed_in": "r²SCAN+U (U = 3 eV on Cu)", "starting_structure": "a measured one from the Crystallography Open Database"}, "ground_state": {"method": "r²SCAN+U", "program": "dft", "energy_above_hull_meV_per_atom": 0, "magnetic_order": "antiferromagnetic"}, "notes_on_the_results": {"notes": ["By Löwdin's projections, Cu1's d orbitals hold 9.67 electrons, and dxy + dx²−y² − (dxz + dyz)/2 − dz² is +0.26, with z along the axis of Vzz; Cu2's d orbitals hold 9.34 electrons, and dxy + dx²−y² − (dxz + dyz)/2 − dz² is −0.53, with z along the axis of Vzz. These counts move charge from anions to cations, so they compare only between sites with like neighbours, and to about 0.03 electron. A positive imbalance makes Vzz more positive, but uneven p orbitals, which aren't counted, often outweigh it.", "The remaining notes are on the crystal's structure and ground state.", "The electrons with a U may settle in several states, and this is the lowest that a search found in this cell."]}, "run_times": {"this_property": ["r²SCAN+U single point with electric field gradients (20 atoms, 128 k-points, spin-polarised): 32 s on 16 vCPUs (AMD EPYC).", "r²SCAN+U single point (20 atoms, 128 k-points, spin-polarised): 53 s on 16 vCPUs (AMD EPYC).", "Together these used 23 vCPU-minutes."]}}